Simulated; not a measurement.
{"property": "capture of carriers at a defect's level", "host": "germanium", "formula": "Ge", "space_group": "Fd-3m", "defect": "Bi on a site of Ge next to S on a site of Ge", "symbol": "Bi_Ge–S_Ge", "level": "(0/-1)", "series": ["Capture at the levels of Bi_Ge–S_Ge in germanium", "Capture at the (0/-1) level of Bi_Ge in germanium, alone and with a neighbouring defect", "Capture at the (0/-1) level of S_Ge in germanium, alone and with a neighbouring defect"], "method": "Every value is calculated by DFT, and not measured, in our plane-wave PAW DFT code. Each is under its method's name: the screened hybrid HSE06; DD-r²SCAN, which is r²SCAN with a share of 1/ε∞ = 0.065 of unscreened exact exchange; the middle-range hybrid HISS; or plain r²SCAN, whose gap is too narrow. The cell has 216 sites, on the measured lattice (at 298 K, doi:10.1107/S0021889875010965), with a shifted 2×2×2 k-mesh and smooth cutoffs centred on 360 eV (HSE06 and HISS) and 390 eV (DD-r²SCAN and r²SCAN). The defect's runs and the band edges take large frozen cores for Ge. Each charge's start came from a search of many sites, shapes and spins in r²SCAN and HSE06, on an earlier build. HSE06 relaxed those starts. To find two states that a downhill path joins, one charge's structure is then given the other charge and relaxed. Each method relaxed both states at those spins, and followed each along the line through the minima, with closed shells kept unpolarised. Lower electronic states were searched for at both minima's structures, and not at the other points. The points take a looser SCF tolerance than the default, which moved a test's energy by under 0.2 meV. Where the carrier leaves its orbital on the defect, the difference of the two curves is extended as a straight line. Levels have Kumagai and Oba's correction (Phys. Rev. B 89, 195205), and count from that method's own band edges. Cross-sections follow Alkauskas, Yan and Van de Walle (Phys. Rev. B 90, 075202), on each method's anharmonic curves. All take HSE06's electron–phonon coupling with the bands within 26 meV of the edge, uncorrected for the cell's charge, and a point charge's Sommerfeld factor at HSE06's harmonic mean mass. That analysis is by our own code. There is no spin–orbit coupling, dispersion term, vibrational entropy or narrowing of the gap by vibrations.", "lab_check": {"result": "This kind missed most of the marks that were set before it was compared with measurements. Only its levels passed. The figures are HSE06's, mostly for Si, Ge and GaN, and no gate oxide or silicon nitride was checked.", "levels": "Passed in HSE06 and DD-r²SCAN, and missed in the other two. 55 of 57 were found, and missed by 0.13 eV on average (10% of the gap), and by up to 0.67. DD-r²SCAN's missed by 0.13, HISS's by 0.18 and r²SCAN's by 0.28. Differences within a host missed by 0.14 eV, which is 90% of their mean size, though those over 0.2 eV had the right sign in 93% of pairs. The only three in oxides (Ga₂O₃ and ZnO) were all about 0.4 eV too shallow (34 to 71% of their depth). HSE06's gaps of GaN and AlN are 8% too narrow, and the other hybrids' 5 to 16% too wide. Oxides' gaps may be further off.", "relaxation_energies": "Missed. 20 were too large by 0.17 eV on average (53% of the measured mean), as an offset and not a factor, and the other hybrids' were larger still. In GaN about 0.07 eV of that comes from how the measured ones are defined. Changes within a host were good to 28%, and those over 0.1 eV had the right sign in 96% of pairs. Ten phonon energies were 37% too low, largely as they leave out the ions beyond the cell.", "light": "Missed. All 16 energies were too low, by 0.45 eV on average (17%; DD-r²SCAN's missed by 12% and HISS's by 11%) and by up to 1.3 in ZnO, though changes over 0.2 eV within a host all had the right sign. Ten widths in GaN were within 11% on average, but their order was unreliable.", "cross_sections": "Missed badly. 30 of 44 got a value. The 16 that release under three times their relaxation energy were off by a median factor of 10, and by up to 10⁵. The other 14 were off by a median factor of about 6,000, and by up to 10¹⁰ or more, nearly all too low, as were all 7 at attractive centres.", "barriers": "Missed. The cross-sections' own had a value for only 11, which missed by 0.02 eV on average, or as much as their size. Of the 16 classical barriers on the curves, 8 were under 0.1 eV, and the rest were 0.12 to 2.3 eV. So a high barrier or a small cross-section here doesn't show that the real capture is slow."}, "known_error": "A random sample, of 69 levels of 25 defects, was repeated in HSE06 in a cell about twice as large, at one k-point. In gaps over 2 eV the levels moved by 0.3% of the gap on average, the relaxation energies by 1.5% of their mean and the barriers by 5% of theirs. In narrower gaps those were 1.3%, 7% and 27%, the last mostly in a few cases. Cross-sections typically moved under twofold, but at worst by over 10⁵ (in Ge). By the later, fuller set of those repeats, about one in nine distances between the minima, and one in seven Huang–Rhys factors, moved by 10% or more. Searching 26 crossings in all coordinates changed their barriers by about 20% of their mean, and lowered 5 by over 0.1 eV. In a small cell, VASP's HSE06 repeated 172 sums of the two relaxation energies to 0.3% of their mean in the wider gaps, and to 0.5% in the narrower. In one more it ended in another electronic state, and was 55% higher. A barrier that rests on an extended curve is rough. Searching 61 defects again, with three times the random moves, found a lower state at 7 of their 183 stable charges (4%).", "definitions": "Q is the mass-weighted distance along the straight line from the higher charge's minimum (x = 0) to the lower's (x = 1). A charge's relaxation energy is its energy at the other's structure above its own minimum. Its phonon energy is from the cell's curvature along Q about that minimum, and its Huang–Rhys factor counts the phonons in its relaxation. A barrier on the curves is the least classical energy at which the two states meet, with the carrier at its band's edge. Tunnelling or a crossing off the line can make a real activation energy far lower, and a repulsive centre's field adds to it. Marcus's is (released − λ)²/4λ, for the mean relaxation energy λ, where the two are within twofold. A capture is inverted if it releases more than the final charge's relaxation energy. Light's energies are vertical ones, between the level and that band's edge. They're given where they lie in the gap and both charges keep the carrier on the defect, and don't show that it glows. A width is at half height, for a Gaussian. It takes one vibration along the line for all those in the cell, and so is narrower than they would give wherever soft and stiff ones both take part. A cross-section is for direct capture by many phonons alone, into one final structure, and is the coefficient over √(3kT/m), with the density-of-states mass. It leaves out capture through excited or hydrogen-like states, other vibrations, Auger capture and light, so a real one can be far larger. The carrier is taken to be in its band, though many oxides trap holes by themselves. A host's atom between the sites, with an empty site beside it, has sometimes just swung aside by about 1 Å, with its bonds whole. A small v is a vacancy.", "notes_with_values_in_HSE06_unless_they_name_another_method": ["Some of these results are doubtful; see the notes after them."], "band_gap_eV": {"HSE06": 0.79, "DD-r²SCAN": 0.7, "HISS": 1.06, "r²SCAN": 0.45}, "level_above_valence_band_eV": {"HSE06": 0.66, "DD-r²SCAN": 0.65, "HISS": 0.93}, "distance_between_the_minima_u½Å": {"HSE06": 5.29, "DD-r²SCAN": 5.58, "HISS": 5.27}, "longest_move_of_an_atom_Å": {"HSE06": 0.38, "DD-r²SCAN": 0.4, "HISS": 0.38}, "states": [{"charge": 0, "net_spin_μB": 1, "structure_in_HSE06": "One S lies between the sites, with 3 Ge at 2.31 to 2.64 Å. One Bi lies 0.41 Å from a 4-fold site of Ge, with 3 Ge at 2.69 to 2.71 Å and 1 S at 3.19 Å. A 4-fold site of Ge is empty, 1.17 Å from the S and 2.04 Å from the Bi. Those two atoms are 3.19 Å apart.", "relaxation_energy_eV": {"HSE06": 0.31, "DD-r²SCAN": 0.31, "HISS": 0.37}, "phonon_energy_meV": {"HSE06": 7, "DD-r²SCAN": 6, "HISS": 9}, "Huang_Rhys_factor": {"HSE06": 45.0, "DD-r²SCAN": 53.0, "HISS": 40.0}}, {"charge": -1, "net_spin_μB": 0, "structure_in_HSE06": "One S lies between the sites, with 3 Ge at 2.27 to 2.87 Å. One Bi lies 0.59 Å from a 4-fold site of Ge, with 4 Ge at 2.71 to 3.18 Å and 1 S at 3.26 Å. A 4-fold site of Ge is empty, 1.45 Å from the S and 1.87 Å from the Bi. Those two atoms are 3.26 Å apart.", "relaxation_is_a_rough_one_from_an_extended_curve_in": "HSE06 and DD-r²SCAN", "relaxation_energy_eV": {"HSE06": 0.37, "DD-r²SCAN": 0.33, "HISS": 0.29}, "phonon_energy_meV": {"HSE06": 12, "DD-r²SCAN": 12, "HISS": 13}, "Huang_Rhys_factor": {"HSE06": 30.0, "DD-r²SCAN": 28.0, "HISS": 23.0}}], "electron_capture": {"reaction": "Bi_Ge–S_Ge(0) + e⁻ → Bi_Ge–S_Ge(-1)", "centre": "neutral", "energy_released_eV": {"HSE06": 0.13, "DD-r²SCAN": 0.06, "HISS": 0.13}, "barrier_rests_on_an_extended_curve_in": "HSE06 and DD-r²SCAN", "barrier_on_the_curves_eV": {"HSE06": 0.04, "DD-r²SCAN": 0.06, "HISS": 0.04}, "Marcus's_barrier_eV": {"HSE06": 0.03, "DD-r²SCAN": 0.05, "HISS": 0.03}, "absorbed_light_that_frees_the_carrier_eV": {"HSE06": 0.44, "DD-r²SCAN": 0.36, "HISS": 0.5}, "direct_multiphonon_cross_section_at_300_K_cm²": {"HSE06": 3.3e-15, "DD-r²SCAN": 1.3e-15, "HISS": 4.6e-15}, "its_range_among_the_hybrids_in_decades": 0.5, "in_HSE06": {"coupling_eV_per_u½Å": 0.017, "coupling_taken_at": "Bi_Ge–S_Ge(-1)", "Sommerfeld_factor_at_300_K": 1.0, "coefficient_at_300_K_cm³_per_s": 8.3e-08, "cross_section_cm²": {"150 K": 1.8e-15, "450 K": 3.5e-15}, "its_activation_energy_near_300_K_eV": 0.01}}, "hole_capture": {"reaction": "Bi_Ge–S_Ge(-1) + h⁺ → Bi_Ge–S_Ge(0)", "centre": "attractive", "energy_released_eV": {"HSE06": 0.66, "DD-r²SCAN": 0.65, "HISS": 0.93}, "barrier_rests_on_an_extended_curve_in": "HSE06, DD-r²SCAN and HISS", "barrier_on_the_curves_eV": {"HSE06": "0.1 to 0.6, by where the extension begins", "DD-r²SCAN": "0.1 to 0.7, by where the extension begins", "HISS": "0.3 to 1.0, by where the extension begins"}, "Marcus's_barrier_eV": {"HSE06": 0.07, "DD-r²SCAN": 0.08, "HISS": 0.28}, "emitted_light_eV": {"HSE06": 0.35, "DD-r²SCAN": 0.34, "HISS": 0.56}, "its_width_at_0_K_eV": {"HSE06": 0.12, "DD-r²SCAN": 0.11, "HISS": 0.14}, "no_cross_section": "The curves give none."}, "agreement_between_methods": {"the_level_lies": {"in the gap's upper half": "HSE06, DD-r²SCAN and HISS"}, "the_electron's_capture_is": {"not inverted": "HSE06, DD-r²SCAN and HISS"}, "the_hole's_capture_is": {"inverted": "HSE06, DD-r²SCAN and HISS"}, "range_of_λ_among_the_hybrids_as_percent_of_its_mean": 7}, "atoms_in_HSE06": {"orbital_that_takes_the_carrier": "By Löwdin's projections at x = 0.5 and one k-point, which can make like atoms differ, it has 33% on Ge3 (mostly p), 8% on S1 (mostly p) and 5% on Ge6 (mostly p), and 18% on the half of the atoms that is furthest from the defect.", "bonds_and_near_distances_that_change_most_Å_from_0_to_-1": ["Ge3–Bi1 3.632 → 3.178", "Ge3–S1 2.640 → 2.868", "Ge3–Ge7 2.460 → 2.520", "Bi1–Ge6 2.715 → 2.773", "Ge2–S1 2.315 → 2.265", "Ge1–S1 2.315 → 2.265"], "columns": "atom | place at x = 0, in Å from the defect's middle | move to x = 1, in Å | moments at x = 0 and 1, in μB", "nearest_atoms": ["S1 | 0.75 0.98 -0.75 | -0.03 0.38 0.03 | 0.11 0.00", "Bi1 | -0.95 -1.10 0.95 | 0.11 0.07 -0.11 | 0.02 0.00", "Ge1 | 1.68 1.74 1.23 | 0.00 0.04 0.06 | 0.03 0.00", "Ge2 | -1.23 1.74 -1.68 | -0.06 0.04 0.00 | 0.03 0.00", "Ge3 | 1.61 -1.36 -1.61 | -0.21 0.01 0.21 | 0.30 0.00", "Ge4 | -2.69 -2.80 -0.22 | 0.07 0.03 -0.02 | 0.00 0.00", "Ge5 | 0.22 -2.80 2.69 | 0.02 0.03 -0.07 | 0.00 0.00", "Ge6 | -2.67 0.11 2.67 | 0.03 -0.03 -0.03 | 0.02 0.00", "Ge7 | 3.01 0.09 -3.02 | -0.12 -0.07 0.12 | 0.01 0.00"]}, "curves_in_HSE06": {"columns": "x | Q in u½Å | the cell's energy in eV above its own minimum, of Bi_Ge–S_Ge(0) | of Bi_Ge–S_Ge(-1). Brackets mark a point that the curve leaves out, as one charge's electrons are changing their state there or before it, and a dash one that wasn't obtained.", "points": ["-2.85 | -15.08 | 2.560 | –", "-2.21 | -11.69 | 1.386 | –", "-1.51 | -7.97 | 0.477 | (0.689)", "-0.71 | -3.77 | 0.045 | (0.264)", "0.00 | 0.00 | 0.000 | (0.268)", "0.25 | 1.32 | 0.016 | (0.200)", "0.50 | 2.65 | 0.073 | 0.107", "0.75 | 3.97 | 0.172 | 0.030", "1.00 | 5.29 | 0.313 | 0.000", "1.56 | 8.24 | (0.756) | 0.189", "1.97 | 10.42 | (1.254) | 0.636", "2.38 | 12.60 | – | 1.443", "2.77 | 14.66 | – | 2.662"]}, "host_crystal": {"primitive_cell_Å": ["0.0000 2.8289 -2.8289", "-2.8285 -2.8288 0.0000", "0.0000 2.8289 2.8289"], "supercell_matrix": [[3, 6, 3], [3, 0, 3], [3, 0, -3]], "nearest_image_Å": 17, "means_over_directions_in_HSE06": {"optical_permittivity": 15.36, "static_permittivity": 15.4}, "masses_of_one_band_and_valley_in_HSE06": {"electron": {"density_of_states": 0.21, "harmonic_mean": 0.12}, "hole": {"density_of_states": 0.39, "harmonic_mean": 0.077}}}, "notes_on_the_results": {"notes_with_values_in_HSE06_unless_they_name_another_method": ["In Bi_Ge–S_Ge(0), S has left its site.", "Bi_Ge–S_Ge(0) is never the lowest charge (a negative U), by at least 0.03 eV: +1 and -1 are equal at 0.69 eV from the valence band's edge.", "In Bi_Ge–S_Ge(-1), S has left its site.", "In HSE06, DD-r²SCAN and HISS the range of the hole's barrier includes an extension from a point at which two orbitals seem to mix, which tends to be too high.", "In HSE06 the curves leave out one or more points at or between the minima, from where the energy or slope breaks from their trend, so barriers beyond that are less sure.", "In HISS the relaxation energy of Bi_Ge–S_Ge(-1) is from a calculated point that the curves leave out, where the carrier has partly spread. The extended curve passes above it, at 0.32 eV, since the spreading lowers that point and the extension can overshoot.", "In r²SCAN a carrier spread over the cell on relaxing, so there are no values."]}, "run_times": ["HSE06 relaxation and search for lower electronic states in our DFT code, 3 runs (216 atoms): 38 to 54 s each on one H100.", "HSE06 in our DFT code: both charges' relaxations, the points of both curves, and the searches for lower electronic states (216 atoms): 377 s on one H100.", "HSE06 relaxation of the perfect supercell, and band edges in the primitive cell, in our DFT code (216 atoms): 15 s on one H100.", "HSE06 electron–phonon couplings with the band edges in our DFT code (216 atoms): 99 s on one H100.", "DD-r²SCAN in our DFT code: both charges' relaxations, the points of both curves, and the searches for lower electronic states (216 atoms): 559 s on one H100.", "DD-r²SCAN relaxation of the perfect supercell, and band edges in the primitive cell, in our DFT code (216 atoms): 21 s on one H200.", "HISS in our DFT code: both charges' relaxations, the points of both curves, and the searches for lower electronic states (216 atoms): 424 s on one H100.", "HISS relaxation of the perfect supercell, and band edges in the primitive cell, in our DFT code (216 atoms): 36 s on one H200.", "r²SCAN in our DFT code: both charges' relaxations, the points of both curves, and the searches for lower electronic states (216 atoms): 4,844 s on 32 vCPUs (AMD EPYC 9755).", "r²SCAN relaxation of the perfect supercell, and band edges in the primitive cell, in our DFT code (216 atoms): 46 s on 32 vCPUs (AMD EPYC)."]}